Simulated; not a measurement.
{"formula": "Ca2MgScSe4", "space_group": "P2/m", "property": "relaxed structure and formation energy", "method": {"name": "r²SCAN", "program": "dft", "known_error": "On compounds other than oxides and halides in our tests, it missed measured formation enthalpies by 0.06 eV per atom and volumes by 1.6% on average. Its competing phases and elements may have used any of our builds. Put on one zero, their energies agreed within 0.13 meV per atom in nine of ten, but about one magnetic run in fifty ended in another state."}, "notes": ["A learned potential took the relaxation's first steps, and DFT finished it. No distortion of lower symmetry was looked for, except any that an order of spins or orbitals brings, so the crystal may be unstable against one.", "The hull is built from a list of measured and predicted phases of these elements, in the same method. Most of those were relaxed by a learned potential and then loosely by DFT, which in a few left the potential's cell as it was.", "In our tests the cohesive energies of 22 transition metals missed by 0.4 eV per atom on average, and a compound carries its elements' errors in proportion.", "The states at the Fermi level are averaged over about 0.1 eV.", "A label such as Ca1 counts that element's sites, in the structure's order.", "Through its 6 Se, Ca1 shares edges with 6 Ca, 4 Mg and 2 Sc, and corners with 6 Sc. Through its 6 Se, Ca2 shares edges with 6 Ca, 2 Mg and 4 Sc, and corners with 6 Mg. Through its 6 Se, Mg shares edges with 6 Ca, 2 Mg and 4 Sc, and corners with 6 Ca. Through its 6 Se, Sc shares edges with 6 Ca, 4 Mg and 2 Sc, and corners with 6 Ca.", "Our list of phases has no other structure of this formula, so none was compared.", "This is the lowest state found from seven collinear starts."], "values": {"formation_energy_eV_per_atom": -1.931, "energy_above_hull_meV_per_atom": 59, "cohesive_energy_eV_per_atom": 4.43, "band_gap_eV": 0.0, "states_at_fermi_level_per_eV_per_atom": 0.34, "unenhanced_sommerfeld_coefficient_mJ_per_K2_per_mol_of_atoms": 0.8, "density_g_per_cm3": 4.2, "volume_Å3_per_atom": 23.0, "magnetic_order": "none", "dimensions_of_bonding": 3, "is_polar": false, "nearest_neighbours_Å": {"Mg–Se": 2.76, "Sc–Se": 2.77, "Ca–Se": 2.91}, "neighbours": {"Ca1": "6 Se (4 at 2.91 and 2 at 2.93 Å) [CaSe₆ octahedron, angles 87 to 93°]", "Ca2": "6 Se at 2.93 Å [CaSe₆ octahedron, angles 86 to 94°]", "Mg": "6 Se (4 at 2.76 and 2 at 2.78 Å) [MgSe₆ octahedron, angles 87 to 93°]", "Sc": "6 Se at 2.77 Å [ScSe₆ octahedron, angles 87 to 93°]", "Se1": "2 Mg at 2.76 Å, 1 Sc at 2.77 Å and 3 Ca at 2.93 Å", "Se2": "2 Sc at 2.77 Å, 1 Mg at 2.78 Å and 3 Ca (2 at 2.91 and 1 at 2.93 Å)"}, "shortest_distances_of_other_pairs_Å": {"Ca–Ca": 4.0, "Mg–Mg": 4.0, "Sc–Sc": 4.0}, "lowest_mixture_of_other_formulas": [{"formula": "CaSe", "space_group": "Fm-3m", "share_of_atoms": 0.5, "formation_energy_eV_per_atom": -2.324, "structure_is_from": "the Materials Project"}, {"formula": "Sc5Se6", "space_group": "C2/m", "share_of_atoms": 0.275, "formation_energy_eV_per_atom": -1.941, "structure_is_from": "Alexandria"}, {"formula": "MgSe", "space_group": "P6_3mc", "share_of_atoms": 0.2, "formation_energy_eV_per_atom": -1.473, "structure_is_from": "the Materials Project"}, {"formula": "Mg", "share_of_atoms": 0.025}], "energy_above_that_mixture_meV_per_atom": 59}, "structure": {"cell": {"a": 6.982, "b": 3.997, "c": 6.988, "beta": 109.37}, "sites": [["Ca", "1a", 0, 0, 0], ["Ca", "1f", 0, 0.5, 0.5], ["Mg", "1e", 0.5, 0.5, 0], ["Sc", "1g", 0.5, 0, 0.5], ["Se", "2m", 0.2718, 0, 0.7578], ["Se", "2n", 0.2686, 0.5, 0.2557]], "relaxed_in": "r²SCAN", "before_relaxation": {"source": "a calculated one from the Alexandria database", "space_group": "P2/m", "cell": {"a": 7.011, "b": 4.015, "c": 7.029, "beta": 109.43}, "sites": [["Ca", "1a", 0, 0, 0], ["Ca", "1f", 0, 0.5, 0.5], ["Mg", "1e", 0.5, 0.5, 0], ["Sc", "1g", 0.5, 0, 0.5], ["Se", "2m", 0.2725, 0, 0.7578], ["Se", "2n", 0.2691, 0.5, 0.2563]]}}, "notes_on_the_results": {"notes": ["The formation energy is relative to fcc Ca, hcp Mg, hcp Sc (ferromagnetic in r²SCAN, unlike the real metal; the moments lower that metal by about 40 meV per Sc atom) and trigonal Se.", "The MgSe in the mixture lies 11 meV per atom below a measured form, which is in space group Fm-3m (COD 9008673)."]}, "run_times": {"relaxation_and_ground_state": ["The learned potential PET-MAD, first guess at the structure, which DFT may not use (8 atoms): 11 s on 4 vCPUs (AMD EPYC).", "r²SCAN single point, 9 runs (8 atoms): from 10 s (168 k-points, light settings) to 25 s (168 k-points, spin-polarised, light settings) on 4 vCPUs (AMD EPYC), summing to 2.3 min.", "r²SCAN single point, 7 runs: from 9 s (8 atoms, 480 k-points) to 21 s (8 atoms, 480 k-points, spin-polarised) on 16 vCPUs (AMD EPYC), summing to 91 s.", "r²SCAN relaxation (8 atoms, 224 k-points, 5 steps): 16 s on 16 vCPUs (AMD EPYC).", "r²SCAN single point with band energies (8 atoms, 250 k-points, bands at 324 k-points): 11 s on 16 vCPUs (AMD EPYC).", "Together these used 41 vCPU-minutes."]}}